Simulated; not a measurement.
{"series": "Ir(CH2CHCHCH2)(Cp)* + O* → Ir(CH2CHCCH2)(Cp)* + OH* (Cp is cyclopentadienyl, C5H5) on Ir(111)", "what_changes": "the layer that covers the face", "about": "These values are gathered from the members' own records, and the series may have further members that aren't given here. A pair of members is compared in the methods that have both. The methods disagree on it if two put it in opposite orders, each by more than any stated margin, and it's otherwise too close to tell if one is within that margin. Signs are counted likewise. A percentage is null where the mean size is within the margin. Agreement between methods doesn't show that they're right.", "quantities": [{"quantity": "the top above the reactants, in eV", "methods_and_checks": ["Plane-wave PAW DFT. rev-vdW-DF2 made the structures and vibrations, from starts that learned potentials proposed, and r²SCAN+rVV10, optB88-vdW and RPBE are single points on those structures. optB88-vdW is close kin to rev-vdW-DF2, so their agreement shows little. RPBE has no dispersion, so it binds large fragments too weakly, to the slab and to each other. A star marks what is adsorbed. Energies are electronic, with no zero-point energy unless they say so. PET-MAD ran with D3 dispersion. A covered cell keeps its whole layer, and no barrier to getting through that is counted. Against 15 barriers of small molecules on Ru, Rh, Ir and NiAl, derived from measurements (three are those of functionals that match molecular beams, one of them RPBE), the mean absolute error was 0.41 eV (46% of the mean size) in rev-vdW-DF2, 0.50 (55%) in r²SCAN+rVV10, 0.35 (39%) in optB88-vdW and 0.16 (18%) in RPBE. On average rev-vdW-DF2 put the 7 from the gas 0.56 eV (77%) too low, the 5 splittings on the surface 0.29 eV (31%) too low and the 3 recombinations 0.28 eV (22%) too high. In rev-vdW-DF2, 29 differences between them of over 0.2 eV (0.87 on average) were 58% off, and 86% had the right sign. So rev-vdW-DF2 missed our pass mark (0.2 eV and 25%, with differences under 50% off and 85% right in sign). RPBE met it. Trends between faces are barely tested. No measured case had a halogen, a precursor or a large ligand, or was on Mo or a silicide. That check is of clean faces. Among spectators only two values were checked, water's binding among O on Ru and CO's barrier to burning among O on Rh (with 0.44 of a layer, against the measured 0.5), and the mean absolute error was 0.18 eV (20% of the mean size) in rev-vdW-DF2, 0.33 (37%) in r²SCAN+rVV10, 0.18 (21%) in optB88-vdW and 0.27 (30%) in RPBE. These are too few for a pass."], "members": [{"member": "none", "note": "In DFT a rough band between a minimum of the reactants and one of the products showed no saddle above both, so the top is the highest minimum on it.", "rev-vdW-DF2": 0.49, "r²SCAN+rVV10": 0.53, "optB88-vdW": 0.51, "RPBE": 0.6}, {"member": "O*, 12 in the cell, or 7.4 a nm²", "note": "Its own record lists doubts.", "rev-vdW-DF2": 1.57, "r²SCAN+rVV10": 1.67, "optB88-vdW": 1.63, "RPBE": 1.76}], "agreement": {"margin": 0.05, "all methods but RPBE": {"on_each_member's_sign": {"agree": 2, "disagree": 0}, "on_each_pair's_order": {"agree": 1, "disagree": 0}}, "all methods": {"on_each_member's_sign": {"agree": 2, "disagree": 0}, "on_each_pair's_order": {"agree": 1, "disagree": 0}}, "r²SCAN+rVV10 against rev-vdW-DF2": {"on_each_member's_sign": {"agree": 2, "disagree": 0}, "on_each_pair's_order": {"agree": 1, "disagree": 0}, "mean_difference": 0.07, "mean_absolute_difference_as_percent_of_the_mean_size": 6.8, "mean_absolute_difference_in_changes_between_members_as_percent_of_their_mean_size": 5.6}, "optB88-vdW against rev-vdW-DF2": {"on_each_member's_sign": {"agree": 2, "disagree": 0}, "on_each_pair's_order": {"agree": 1, "disagree": 0}, "mean_difference": 0.04, "mean_absolute_difference_as_percent_of_the_mean_size": 3.9, "mean_absolute_difference_in_changes_between_members_as_percent_of_their_mean_size": 3.7}, "RPBE against rev-vdW-DF2": {"on_each_member's_sign": {"agree": 2, "disagree": 0}, "on_each_pair's_order": {"agree": 1, "disagree": 0}, "mean_difference": 0.15, "mean_absolute_difference_as_percent_of_the_mean_size": 14.6, "mean_absolute_difference_in_changes_between_members_as_percent_of_their_mean_size": 7.4}}}]}